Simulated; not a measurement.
{"formula": "Ba4Pu3O10", "space_group": "I4/mmm", "property": "a calculation that gave no result", "of": {"calculation": "an absorption spectrum", "settings": {"gap": "HSE06", "wavelength": 589, "thickness": 500}}, "method": {"name": "an absorption spectrum, for the crystal as relaxed in r²SCAN", "program": "dft"}, "notes": ["The remaining notes are on the crystal's structure and ground state.", "A partly filled 5f shell has several states in r²SCAN, and a calculation can end in one that is up to 0.1 eV per atom above the lowest, with another gap and another ranking of the magnetic orders.", "With moments on an open 5f shell, the gap in r²SCAN was typically one to two thirds of HSE06's in our tests, both without spin–orbit coupling, which may narrow them.", "With spin–orbit coupling a gap in r²SCAN is usually too narrow, so it needn't be nearer the real one than the gap without.", "r²SCAN can choose the wrong magnetic order, or give one to a crystal that really has none."], "caution": "The crystal's structure or ground state is in some doubt; see the notes after the results.", "structure": {"cell": {"a": 4.4, "c": 30.918}, "sites": [["Ba", "4e", 0, 0, 0.2955], ["Ba", "4e", 0, 0, 0.4298], ["Pu", "2a", 0, 0, 0], ["Pu", "4e", 0, 0, 0.1423], ["O", "4c", 0, 0.5, 0], ["O", "4e", 0, 0, 0.071], ["O", "4e", 0, 0, 0.2133], ["O", "8g", 0, 0.5, 0.141]], "relaxed_in": "r²SCAN", "starting_structure": "a calculated one from the Alexandria database"}, "ground_state": {"method": "r²SCAN", "program": "dft", "energy_above_hull_meV_per_atom": 34, "magnetic_order": "antiferromagnetic"}, "notes_on_the_results": {"notes": ["The electrons settled in another state when the spectrum was calculated.", "The remaining notes are on the crystal's structure and ground state.", "The ground state's moments on plutonium are the spins alone, without the orbital moments that spin–orbit coupling brings. The real moments on plutonium, and their order, may be quite different, or they may vanish.", "The ground state's band edges weren't searched for again with spin–orbit coupling, so its gap with that may be too wide."]}, "run_times": {"this_calculation": ["r²SCAN single point with independent-particle optics, with its SCF unconverged, 2 runs (34 atoms, 60 k-points, spin-polarised): 8.1 min (231 empty bands) and 11 min (1 k-point for the optics, 158 empty bands) on 16 vCPUs (Intel Xeon).", "r²SCAN single point with independent-particle optics (34 atoms, 60 k-points, 1 k-point for the optics, 158 empty bands, spin-polarised): 11 min on 32 vCPUs (Intel Xeon).", "Together these used 11 vCPU-hours."]}}